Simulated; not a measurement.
{"formula": "Mg2ZrS4", "space_group": "P4_122", "property": "effective masses", "method": {"name": "r²SCAN without spin–orbit coupling or phonons, as the bare bands' conductivity masses, averaged over each edge's carriers at 300 K", "program": "The DFT code and BoltzTraP2 26.3.1", "known_error": "In our tests against HSE06 with spin–orbit coupling, r²SCAN's mean masses were 8% off for the electrons of 12 semiconductors and 13% off for the holes of nine, which were mostly too light."}, "notes": ["A carrier's mass is the harmonic mean over directions.", "The distance to the next band is the least at one k-point, among the states within 0.1 eV of the edge.", "The remaining notes are on the crystal's structure and ground state.", "The gap in r²SCAN is typically 20 to 30% too narrow, by our tests."], "values": {"electron_mass_mₑ": 0.83, "electron_masses_by_direction_mₑ": {"in the ab plane": 0.9, "along c": 0.71}, "electron_density_of_states_mass_mₑ": 0.78, "effective_density_of_conduction_states_at_300_K_per_cm3": 1.7e+19, "conduction_bottom_at": "Γ", "distance_to_the_next_conduction_band_eV": 0.4, "hole_mass_mₑ": 1.5, "hole_masses_by_direction_mₑ": {"in the ab plane": 1.5, "along c": 1.5}, "hole_density_of_states_mass_mₑ": 3.4, "effective_density_of_valence_states_at_300_K_per_cm3": 1.6e+20, "valence_top_at": "Γ", "distance_to_the_next_valence_band_eV": 0.0}, "structure": {"cell": {"a": 7.562, "c": 10.611}, "sites": [["Mg", "4a", 0, 0.2461, 0], ["Mg", "4c", 0.2494, 0.2494, 0.375], ["Zr", "4b", 0.5, 0.2359, 0], ["S", "8d", 0.0158, 0.2516, 0.7555], ["S", "8d", 0.2552, 0.4844, 0.9919]], "relaxed_in": "r²SCAN", "starting_structure": "a calculated one from the Alexandria database"}, "ground_state": {"method": "r²SCAN", "program": "dft", "energy_above_hull_meV_per_atom": 22, "magnetic_order": "none"}, "run_times": {"this_property": ["r²SCAN single point with band energies, 6 runs (28 atoms, 3×3×3 k-mesh): from 12 s (bands at 18 k-points) to 85 s (bands at 320 k-points) on 16 vCPUs (AMD EPYC), summing to 4.7 min.", "BoltzTraP2, band interpolation and Boltzmann transport (28 atoms, 10 bands, 427 irreducible k-points): 6 s on 4 vCPUs (AMD EPYC).", "Together these used 75 vCPU-minutes."]}}